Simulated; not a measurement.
{"step": "Mo(NH3)Br2* → Mo(HBr)(NH2)Br*", "face": "β-Mo₂N(001)", "about": "Part of a network of reactions for the thermal atomic layer deposition of Mo2N on itself. The slab was cut from the crystal at rev-vdW-DF2's lattice (a = 4.244, c = 7.987 Å), and is 10.3 Å thick, with its lowest 67% of atoms held and Mo and N outermost. In rev-vdW-DF2 it had the lowest surface energy of 12 endings with the film's own formula, of 8 low-index faces that aren't polar, each in its smallest cell. In rev-vdW-DF2's tests of this slab with Cl, CO and an adatom, a finer k-mesh than the energies' moved an energy of adsorption by up to 0.03 eV (1.3%), a wider cell (where the site was the same) by 0.01 eV (0.4%), and more held layers by 0.01 eV (0.6%), where the percentages are of those energies' mean size. In rev-vdW-DF2 3.5% of the bulk crystal's phonon modes are imaginary, down to 125i cm⁻¹, so it may distort, though this slab didn't. By that functional's static energies this ending would take up more N wherever the film is stable, so a lone fragment here binds to a face that would probably be partly covered. Vibrations are taken on a rigid slab, so by the reduced mass the stretch of a bond to one of its N, other than H's, can be a quarter or more too low. The film is taken to be this form of the crystal, though it may grow in another, or be amorphous.", "method": "Plane-wave PAW DFT in our DFT code. rev-vdW-DF2 made the structures and vibrations, from starts that learned potentials proposed, and r²SCAN+rVV10, optB88-vdW and RPBE are single points on those structures. optB88-vdW is close kin to rev-vdW-DF2, so their agreement shows little, and RPBE has no dispersion, so it binds large fragments too weakly. A star marks what is adsorbed. Each fragment is alone in its cell on a clean face, where a film that grows is crowded and rough. Energies are electronic, with no zero-point energy unless they say so. The slab is Mo72N36, with its lowest 72 atoms held, in a cell of 1.08 nm² by 27.5 Å, with a dipole correction. Its k-mesh is 2×2 shifted for structures and 3×3 shifted for energies, which are extrapolated from a Gaussian smearing of 0.2 eV. Each energy had a search for lower electronic states. rev-vdW-DF2's also tested for a magnet, and the other methods have spin only where it found one. Wavenumbers are with the slab held still, so by the reduced mass the stretch of a bond to one of its atoms is too low, by up to about half where that atom is much the lighter. Reactants and products are each at their lowest found, and apart, from runs that aren't among those timed here. Atoms count as bonded within 1.22 times the sum of their covalent radii plus 0.1 Å, and hollows of different stacking aren't told apart.", "search": "The learned potential PET-MAD began 36 scans and 80 guesses with the bonds half made, and refined the lowest, which it also tried at 24 other places. Another learned potential climbed from 32 copies of the lowest tops. DFT tried 2 of the lowest paths, and a lower one may exist. Moves between sites and conformers are taken to be faster than the step. One calculator jumped between all these structures, which is the likely cause of any warning on its trajectory's energy.", "known_errors": ["Against 15 barriers of small molecules on Ru, Rh, Ir and NiAl, derived from measurements (three are those of functionals that match molecular beams, one of them RPBE), the mean absolute error was 0.41 eV (46% of the mean size) in rev-vdW-DF2, 0.50 (55%) in r²SCAN+rVV10, 0.35 (39%) in optB88-vdW and 0.16 (18%) in RPBE. On average rev-vdW-DF2 put the 7 from the gas 0.56 eV (77%) too low, the 5 splittings on the surface 0.29 eV (31%) too low and the 3 recombinations 0.28 eV (22%) too high. In rev-vdW-DF2, 29 differences between them of over 0.2 eV (0.87 on average) were 58% off, and 86% had the right sign. So rev-vdW-DF2 missed our pass mark (0.2 eV and 25%, with differences under 50% off and 85% right in sign). RPBE met it. Trends between faces are barely tested. No measured case had a halogen, a precursor or a large ligand, or was on Mo or a silicide.", "In all 26 whole reactions that were checked against tabulated enthalpies (of metal halides, carbonyls and RuO₄), all four methods put the way from the gaseous precursor to the film too far uphill, by a mean 1.6 to 1.9 eV a molecule (47% to 57% of the mean size). Their spread doesn't show this error, and how it's shared among the steps is unknown.", "A random 162 steps were searched again on PET-MAD alone, about three times as hard and from another seed. In rev-vdW-DF2 its top was over 0.1 eV lower (about 14% of a typical barrier) in 24, and that much higher in 11. Only 10 of the lower ones were converged saddles that lead to the products, and those were at most 0.5 eV lower.", "As a test of the program alone, VASP made r²SCAN+rVV10 single points on the same structures for 1099 steps of smaller fragments without spin. Its barriers differed from our DFT code's by a mean 0.004 eV (0.6% of their mean size), and by at most 0.03."], "outcome": "The top is a saddle that was converged on DFT's forces, with a negative curvature along its mode. DFT relaxations from its two sides gave the structures before and after it. Those could stop at 0.05 eV/Å, so either may be a shelf and no true minimum.", "top_above_the_reactants_eV": {"r²SCAN+rVV10": 1.96, "optB88-vdW": 1.85, "RPBE": 1.84}, "reaction_energy_eV": {"rev-vdW-DF2": 1.4, "r²SCAN+rVV10": 1.59, "optB88-vdW": 1.4, "RPBE": 1.41, "range": "0.19 eV, 13% of their mean size (0.19 eV without RPBE)", "signs": "agree"}, "rates": {"about": "By transition-state theory, at kT/h over the highest in free energy of the top and the two sides, with no tunnelling, diffusion or count of equivalent paths. Where two fragments meet, a constant is per site, and is to be multiplied by both coverages. The adsorbate's atoms vibrate harmonically on a rigid slab, with imaginary modes and those under 50 cm⁻¹ raised to that, which understates the entropy of what is loosely bound.", "°C": [200, 300, 400], "forward": {"rev-vdW-DF2_zero_point_change_to_the_top_eV": -0.18, "rev-vdW-DF2_prefactor_over_the_top_at_300_°C_per_s": "4.3e+12", "log10_rate_constant_per_s": {"rev-vdW-DF2": [-4.3, -1.3, 0.8], "r²SCAN+rVV10": [-6.3, -3.0, -0.6], "optB88-vdW": [-5.2, -2.0, 0.2], "RPBE": [-5.1, -2.0, 0.2], "range": [2.0, 1.7, 1.4], "range_without_RPBE": [2.0, 1.7, 1.4]}}, "backward": {"rev-vdW-DF2_zero_point_change_to_the_top_eV": -0.02, "rev-vdW-DF2_prefactor_over_the_top_at_300_°C_per_s": "5.5e+12", "log10_rate_constant_per_s": {"rev-vdW-DF2": [9.0, 9.7, 10.2], "r²SCAN+rVV10": [9.0, 9.7, 10.2], "optB88-vdW": [8.2, 9.0, 9.6], "RPBE": [8.4, 9.2, 9.8], "range": [0.8, 0.7, 0.6], "range_without_RPBE": [0.8, 0.7, 0.6]}}}, "in_rev-vdW-DF2": {"apart": {"Mo(NH3)Br2*": "Mo to 4 Mo; Br to 1 Mo (×2)", "Mo(HBr)(NH2)Br*": "Mo to 4 Mo; Br to 1 Mo; N to 1 Mo"}, "along_the_path": {"before": {"eV_against_the_top_on_the_structures_mesh": -0.63, "parting_N4–H5_Å": 1.03, "forming_Br3–H5_Å": 2.39, "bonded": "Mo to 4 Mo; Br to 1 Mo; N to 1 Mo"}, "top": {"eV_against_the_top_on_the_structures_mesh": 0.0, "parting_N4–H5_Å": 1.98, "forming_Br3–H5_Å": 1.47, "bonded": "Mo to 4 Mo; Br to 1 Mo; N to 1 Mo"}, "after": {"eV_against_the_top_on_the_structures_mesh": -0.13, "parting_N4–H5_Å": 3.11, "forming_Br3–H5_Å": 1.45, "bonded": "Mo to 4 Mo; Br to 1 Mo; N to 1 Mo"}}, "at_the_top": {"bonds_to_the_slab_Å": {"Mo1–Mo(s)": [2.38, 2.84, 2.86, 2.88], "Br2–Mo(s)": [2.61], "N4–Mo(s)": [2.17]}, "own_bonds_Å": {"Mo1–Br2": 2.56, "Mo1–Br3": 2.88, "Mo1–N4": 2.11, "Br3–H5": 1.47, "N4–H6": 1.03, "N4–H7": 1.03}, "bader_charge_e": -0.4, "bader_charges_e": {"Mo1": 0.57, "Br2": -0.51, "Br3": -0.17, "N4": -1.18, "H5": 0.19, "H6": 0.35, "H7": 0.36}, "work_function_eV": {"clean": 4.15, "with_it": 3.71}, "d_band_centre_of_the_bonded_atoms_when_clean_eV": -0.3, "largest_move_of_a_slab_atom_Å": 0.25, "wavenumbers_cm-1": "370i 19 53 64 72 99 133 146 183 196 225 290 410 491 602 716 796 1456 2193 3264 3369", "structure_Å": "Mo1 0.00 0.00 1.57; Br2 -1.63 -1.84 2.27; Br3 -0.42 0.83 4.29; N4 1.60 1.35 1.84; H5 0.79 1.34 3.65; H6 1.48 2.35 2.08; H7 2.51 1.03 2.20; Mo(s) 1.67 1.32 -0.32; Mo(s) -1.37 -1.70 -0.32; Mo(s) 1.56 -1.59 -0.22; Mo(s) -1.21 1.21 -0.09"}}, "run_times": ["a search for a fragment's poses with the learned potential PET-MAD (115 atoms): 972 s on 16 vCPUs (Intel Xeon).", "a search for a step's saddles with the learned potential PET-MAD (115 atoms): 5,401 s on 16 vCPUs (AMD EPYC).", "rev-vdW-DF2 search for a saddle and its ends in our DFT code, with the learned potential PET-MAD choosing the steps, 2 runs (115 atoms): 2,274 to 2,581 s each on 16 vCPUs (AMD EPYC, Intel Xeon).", "rev-vdW-DF2 relaxation of a slab in our DFT code (108 atoms): 56 s on 16 vCPUs (AMD EPYC).", "rev-vdW-DF2 single point on a slab in our DFT code, with a search for lower electronic states, 3 runs (108 to 115 atoms): 31 to 1,487 s each on 16 vCPUs (AMD EPYC, Intel Xeon).", "r²SCAN+rVV10 single point on a slab in our DFT code, with a search for lower electronic states, 2 runs (108 to 115 atoms): 208 to 227 s each on 16 vCPUs (AMD EPYC).", "optB88-vdW single point on a slab in our DFT code, with a search for lower electronic states, 2 runs (108 to 115 atoms): 84 to 95 s each on 16 vCPUs (AMD EPYC, Intel Xeon).", "RPBE single point on a slab in our DFT code, with a search for lower electronic states, 2 runs (108 to 115 atoms): 71 to 122 s each on 16 vCPUs (AMD EPYC, Intel Xeon).", "searches for saddles and their ends with a learned potential, and not DFT (115 atoms): 31 s on one shared H100.", "rev-vdW-DF2 force constants of an adsorbate by finite differences in our DFT code, 2 runs (115 atoms): 392 to 871 s each on 16 vCPUs (AMD EPYC, Intel Xeon)."]}